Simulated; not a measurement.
{"formula": "V3TeCl7", "space_group": "P3m1", "property": "one free layer's structure and bands, and the energy to peel it off the crystal", "method": {"name": "r²SCAN+U+rVV10 (U = 1 eV on V), with HSE06 for the gap that is marked so", "program": "dft", "known_error": "Layers with moments or a Hubbard U are all but untested against measurement, and in our tests of r²SCAN+rVV10 on others its exfoliation energies lay within the wide scatter of measurements for three crystals and 35% under the one measurement for a fourth, the gaps of 11 monolayers were on average a fifth narrower than tunnelling spectra give on a substrate (which itself narrows them), and the ionisation energies of three dichalcogenides were within 0.15 eV of the usual values on a substrate, so that with the narrow gaps their affinities came out 0.4 to 0.6 eV too large, while wide-gap BN's ionisation energy was 1.5 eV too small. Those tests were all without HSE06."}, "notes": ["The gap is called direct or indirect in the zone of the layer's magnetic cell.", "X lies along the layer's a, and Y along its b.", "Here k is in the reciprocal vectors of the layer's cell.", "The layer is polar, so its ionisation energies and affinities are for its lower face and then its upper one, by the heights in its structure.", "The layer's gap and levels depend on the Hubbard U, and on the program: in our tests on three such layers, two programs' gaps differed by 0.03 to 0.5 eV.", "The layer's other figures leave out spin–orbit coupling.", "The free layer keeps the order of spins that it has within the crystal, and no other was tried.", "The crystal's spins or orbitals distort it. The bulk structure given here averages that out, but the layer keeps it, and its strain and contacts are counted from the distorted crystal.", "The shortest contact between the crystal's layers is Te–Cl.", "The layer was relaxed with about 14 Å of vacuum between its images, keeping its symmetry, and wasn't tested for distortions or unstable vibrations. Its cell is converged to about 0.3% by its stress, with any steps made between relaxations in fixed cells.", "The space group and the ground state are the bulk crystal's, as are the sizes of the errors in the later notes, though their warnings about the method hold for the layer too.", "The remaining notes are on the crystal's structure and ground state.", "In our tests on five chlorides and bromides, the gap in r²SCAN with a U was up to 1.5 eV too narrow.", "r²SCAN+U+rVV10 can choose the wrong magnetic order, or give one to a crystal that really has none."], "caution": "Some of these results are doubtful; see the notes after them.", "structure": {"free_layer": {"layer_group_in_its_standard_setting": "p3m1", "cell": {"a": 7.157, "b": 12.361, "gamma": 90.0}, "columns": ["element", "x", "y", "height_Å", "moment_within_its_sphere_μB"], "atoms": [["V", 0.0, 0.8356, -0.181, 1.81], ["V", 0.5, 0.3356, -0.181, -1.81], ["V", 0.2459, 0.0827, -0.178, 1.81], ["V", 0.2541, 0.5827, -0.178, -1.81], ["V", 0.7459, 0.5827, -0.178, -1.81], ["V", 0.7541, 0.0827, -0.178, 1.81], ["Te", 0.0, 0.0, 1.615, -0.14], ["Te", 0.5, 0.5, 1.615, 0.14], ["Cl", 0.0, 0.6666, -1.615, 0.0], ["Cl", 0.5, 0.1666, -1.615, 0.0], ["Cl", 0.2347, 0.9219, -1.507, -0.02], ["Cl", 0.2653, 0.4219, -1.507, 0.02], ["Cl", 0.7347, 0.4219, -1.507, 0.02], ["Cl", 0.7653, 0.9219, -1.507, -0.02], ["Cl", 0.0, 0.1577, -1.506, -0.02], ["Cl", 0.5, 0.6577, -1.506, 0.02], ["Cl", 0.0, 0.5074, 1.052, 0.02], ["Cl", 0.5, 0.0074, 1.052, -0.02], ["Cl", 0.2401, 0.7471, 1.068, 0.0], ["Cl", 0.2599, 0.2471, 1.068, 0.0], ["Cl", 0.7401, 0.2471, 1.068, 0.0], ["Cl", 0.7599, 0.7471, 1.068, 0.0]], "relaxed_in": "r²SCAN+U+rVV10 (U = 1 eV on V)"}, "bulk_crystal": {"cell": {"a": 7.121, "c": 6.113}, "sites": [["V", "3d", 0.1646, 0.8354, 0], ["Te", "1a", 0, 0, 0.2897], ["Cl", "1b", "1/3", "2/3", 0.7637], ["Cl", "3d", 0.4933, 0.5067, 0.2074], ["Cl", "3d", 0.8408, 0.1592, 0.7838]], "relaxed_in": "r²SCAN+U+rVV10 (U = 1 eV on V)", "starting_structure": "a calculated one, made by putting other elements into a structure from the Materials Project or the Crystallography Open Database and relaxing it with the learned potential PET-OMat"}}, "values": {"exfoliation_energy_meV_per_Å2": 11.4, "exfoliation_energy_meV_per_atom": 45, "exfoliation_energy_from_a_better_stacking_meV_per_Å2": 11.9, "layer_band_gap_eV": 1.05, "layer_gap_is_direct": null, "layer_least_direct_gap_eV": 1.06, "layer_least_direct_gap_at": "a point 0.7 of the way from Γ to X", "layer_band_gap_hse06_eV": 2.23, "layer_band_gap_with_spin_orbit_eV": 0.97, "layer_ionisation_energy_eV": [6.52, 6.46], "layer_electron_affinity_eV": [5.47, 5.41], "layer_step_in_vacuum_level_eV": 0.06, "layer_magnetic_order": "antiferromagnetic", "layer_thickness_between_outermost_nuclei_Å": 3.23, "layer_strain_when_freed_percent": {"least": 0.3, "greatest": 0.4}, "layer_spacing_in_the_crystal_Å": 6.11, "shortest_contact_between_layers_Å": 3.6}, "ground_state": {"method": "r²SCAN+U+rVV10", "program": "dft", "energy_above_hull_meV_per_atom": 143, "magnetic_order": "antiferromagnetic"}, "notes_on_the_results": {"notes": ["By an estimate from runs of rigid layers, the crystal would gain 0.6 meV/Å² by sliding its layers to another stacking.", "The layer's gap comes out indirect, with its valence top at a point near k = (0.28, 0.06) and its conduction bottom at S, but by under 0.1 eV, too little for the method to settle.", "In HSE06, by the DFT code, at the same positions and without spin–orbit coupling or a dipole correction, the layer's gap is 2.23 eV. The crystal's gap in HSE06 is 2.22 eV.", "In the DFT code's r²SCAN+U+rVV10, with no dipole correction, the layer's gap is 0.97 eV with spin–orbit coupling and 1.05 eV without. The run with the coupling was started with the spins along the layer's normal.", "The cell given is the layer's magnetic one, with 2 times the area of its chemical cell.", "Its electrons with a Hubbard U keep the orbitals that they fill in the crystal.", "The remaining notes are on the crystal's structure and ground state.", "Another structure of this formula, one built by analogy with a form of Nb₃TeCl₇, in space group P-3m1, lies 6 meV per atom below the crystal.", "In its magnetic order, a distortion shifts atoms by up to 0.01 Å, which is averaged out in the structure that is given."]}, "run_times": {"this_property": ["r²SCAN+U+rVV10 single point, 12 runs (22 atoms, spin-polarised): from 18 s to 63 s (both of those: 8 k-points, cell with vacuum) on 16 vCPUs, summing to 7.8 min.", "r²SCAN+U+rVV10 relaxation in a fixed cell, 4 runs (22 atoms, 8 k-points, spin-polarised, cell with vacuum): from 52 s (5 steps) to 69 s (4 steps) on 16 vCPUs (Intel Xeon), summing to 4.1 min.", "r²SCAN+U+rVV10 single point with band energies, 5 runs (22 atoms, spin-polarised, cell with vacuum): from 51 s (8 k-points, bands at 33 k-points) to 3.5 min (8 k-points, bands at 38 k-points) on 16 vCPUs, summing to 8.2 min.", "HSE06 single point with band energies (22 atoms, 4 k-points, bands at 3 k-points, spin-polarised, cell with vacuum): 4.2 min on 32 vCPUs (Intel Xeon).", "HSE06 single point with band energies (22 atoms, 18 k-points, bands at 4 k-points, spin-polarised): 4.1 min on 16 vCPUs (Intel Xeon).", "r²SCAN+U+rVV10+SOC single point with band energies (22 atoms, 6 k-points, bands at 14 k-points, cell with vacuum): 1.7 min on 16 vCPUs (Intel Xeon).", "Together these used 9.2 vCPU-hours."]}}